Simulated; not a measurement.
{"material": "amorphous Al₀.₆Ga₀.₄O₁.₂₉N₀.₁₄ on 4H-SiC", "family": "amorphous insulators on GaN and silicon carbide", "design": {"channel": "4H-SiC", "host": "Al", "guest": "Ga", "share": 0.4, "nitrogen": 0.1}, "what": "one cell of amorphous Al₀.₆Ga₀.₄O₁.₂₉N₀.₁₄", "formula": "Al31Ga21N8O66", "method": "Quenched from the melt with the learned potential PET-MAD, which also gave the vibrations, and relaxed with its cell in r²SCAN (our DFT code). The gap with vibrations is from one snapshot, so its difference from the gap at rest is noisy. A gap is at Γ. It passes over one filled level for every 20 anions, and up to as many empty ones that are spread over fewer than ten atoms. The optical permittivity is from r²SCAN in VASP.", "check_against_measurements": {"summary": "Barriers for holes were compared with 18 photoemission values from three groups, mostly of simple oxides on GaN. A change of insulator within one group's values was 0.63 eV off, against 1.03 eV for predicting no change, but among the metal oxides alone it was hardly better than predicting no change. Barriers for electrons failed the same check (1.6 eV off, no better than no change), and oxynitrides, the interface's own dipole and the other properties are unchecked.", "properties": {"barrier for holes": {"bar": "missed, with an error in a change of 0.63 eV, where 0.5 was allowed and predicting no change gives 1.03", "least_change_taken_as_resolved": "0.65 eV"}}, "failed": {"barrier for electrons": "an error in a change of 1.63 eV, against a bar of 0.50 and 1.60 for predicting no change"}}, "known_limit": "Against 12 measured cases on GaN and SiC, ten of this method's conduction edges were within about 0.8 eV, as often high as low. MgO's was about 3 eV too low, and that of an oxide of Al and Ti 1.5 eV too high. So a change in the barrier for electrons between insulators was no better than predicting none.", "caveats": ["By our own rule, a cell is partly crystallised if its cations' strongest Bragg peak is over half a perfect crystal's. Glassy ones have 0.15 to 0.4 of it, and some lie between.", "The hybrid's gaps of these glasses can miss those of real films by about 2 eV either way. Silica's is 9.9 eV against a measured 8.9 (Afanas'ev and Stesmans, 2000), and MgO's barriers on GaN are 2.3 eV for holes and 0.1 for electrons, against a measured 1.2 and 2.8 (Supardan and colleagues, 2019)."], "quench_ps": 14.4, "partly_crystallised": false, "density_g_cm3": 3.686, "optical_permittivity_zz": 3.054, "gap_ev": {"r2scan": 3.055, "hse06": 4.146, "dielectric_dependent_pbe0": 5.645, "dielectric_dependent_pbe0_with_vibrations": 5.472}, "cations": {"Al": {"anions_around": 4.226, "median_bond_angstrom": 1.789}, "Ga": {"anions_around": 4.095, "median_bond_angstrom": 1.885}}, "largest_force_left_ev_angstrom": 0.032, "structure_from_learned_potential": {"lattice_angstrom": [[11.618, 0.0, 0.0], [0.0, 11.618, 0.0], [0.0, 0.0, 11.618]], "sites_fractional": [["Al", 0.4511, 0.0358, 0.8531], ["O", 0.6951, 0.361, 0.8899], ["O", 0.3634, 0.5458, 0.2613], ["O", 0.5705, 0.7719, 0.6002], ["O", 0.9342, 0.6257, 0.5133], ["Al", 0.2807, 0.7743, 0.5288], ["O", 0.8068, 0.8581, 0.9692], ["Ga", 0.1433, 0.4377, 0.8261], ["O", 0.2917, 0.2739, 0.617], ["Al", 0.9894, 0.143, 0.7766], ["Al", 0.3817, 0.1947, 0.338], ["O", 0.6197, 0.7354, 0.9495], ["O", 0.929, 0.2402, 0.6736], ["Al", 0.0748, 0.7303, 0.7343], ["O", 0.5484, 0.9233, 0.8126], ["Al", 0.5914, 0.2453, 0.9179], ["Al", 0.9631, 0.8665, 0.9576], ["N", 0.8503, 0.2404, 0.3094], ["Al", 0.2589, 0.1374, 0.6754], ["Al", 0.4928, 0.8422, 0.4798], ["Al", 0.4594, 0.616, 0.356], ["Al", 0.5255, 0.6283, 0.8894], ["N", 0.0658, 0.0713, 0.2494], ["Ga", 0.6908, 0.8547, 0.8499], ["Ga", 0.7618, 0.7123, 0.0193], ["O", 0.0035, 0.0058, 0.4584], ["O", 0.2354, 0.3188, 0.8839], ["Al", 0.343, 0.5456, 0.1104], ["Ga", 0.762, 0.3748, 0.284], ["O", 0.4254, 0.7102, 0.8054], ["Al", 0.1659, 0.1905, 0.9226], ["O", 0.7712, 0.7242, 0.7517], ["O", 0.1512, 0.1278, 0.7828], ["O", 0.9728, 0.0145, 0.6892], ["O", 0.399, 0.122, 0.7344], ["O", 0.2239, 0.6969, 0.6488], ["O", 0.4445, 0.5445, 0.9894], ["Ga", 0.4717, 0.2626, 0.7076], ["Al", 0.8361, 0.5255, 0.4771], ["O", 0.0663, 0.243, 0.4707], ["Ga", 0.8987, 0.2289, 0.495], ["O", 0.3156, 0.3975, 0.0742], ["O", 0.4694, 0.3285, 0.8585], ["Ga", 0.7469, 0.1135, 0.7216], ["Al", 0.2867, 0.6604, 0.7832], ["N", 0.5875, 0.348, 0.6269], ["O", 0.9691, 0.826, 0.81], ["O", 0.8427, 0.1363, 0.8512], ["O", 0.5889, 0.6503, 0.3004], ["O", 0.4081, 0.1917, 0.1856], ["O", 0.2795, 0.0839, 0.3578], ["O", 0.8855, 0.3909, 0.5219], ["Al", 0.266, 0.2757, 0.1522], ["Ga", 0.9847, 0.2072, 0.2142], ["O", 0.0045, 0.5457, 0.1941], ["O", 0.7923, 0.7001, 0.172], ["O", 0.2479, 0.9235, 0.1782], ["O", 0.6127, 0.1712, 0.7815], ["O", 0.6171, 0.9329, 0.4517], ["N", 0.7621, 0.1329, 0.5471], ["Ga", 0.7664, 0.9761, 0.4792], ["O", 0.0201, 0.2278, 0.9137], ["Ga", 0.6297, 0.2305, 0.5029], ["Al", 0.5334, 0.1536, 0.113], ["Ga", 0.971, 0.954, 0.3096], ["O", 0.0456, 0.8177, 0.6022], ["Ga", 0.5441, 0.0299, 0.3506], ["Ga", 0.1677, 0.3529, 0.5543], ["N", 0.1759, 0.739, 0.8639], ["Al", 0.8846, 0.885, 0.6961], ["O", 0.6181, 0.0673, 0.2092], ["O", 0.2924, 0.315, 0.3086], ["O", 0.2089, 0.472, 0.4685], ["O", 0.2851, 0.5149, 0.8211], ["N", 0.5073, 0.1681, 0.423], ["O", 0.8171, 0.4665, 0.7318], ["O", 0.9956, 0.6052, 0.7615], ["Ga", 0.0188, 0.4333, 0.0899], ["O", 0.8084, 0.5232, 0.3308], ["Al", 0.1549, 0.0226, 0.1205], ["Al", 0.8833, 0.2126, 0.9768], ["Al", 0.7523, 0.433, 0.012], ["Al", 0.3176, 0.4487, 0.3743], ["O", 0.7011, 0.467, 0.1534], ["O", 0.5954, 0.5497, 0.7869], ["O", 0.6393, 0.2505, 0.0651], ["Al", 0.6663, 0.4262, 0.7532], ["Ga", 0.4703, 0.8296, 0.7136], ["O", 0.2371, 0.6435, 0.0922], ["Al", 0.3594, 0.4134, 0.9213], ["O", 0.0823, 0.4047, 0.6853], ["O", 0.382, 0.8773, 0.5928], ["Al", 0.5886, 0.4583, 0.5087], ["O", 0.9936, 0.7418, 0.049], ["O", 0.7567, 0.9533, 0.7421], ["O", 0.8756, 0.1301, 0.1037], ["Al", 0.9319, 0.3909, 0.6671], ["Ga", 0.1331, 0.1087, 0.4124], ["O", 0.8148, 0.9883, 0.3192], ["Al", 0.0731, 0.9676, 0.5858], ["O", 0.8806, 0.3562, 0.0404], ["N", 0.8272, 0.8395, 0.5452], ["Ga", 0.7713, 0.1125, 0.2257], ["O", 0.9737, 0.7923, 0.3253], ["O", 0.095, 0.3119, 0.1614], ["Ga", 0.7178, 0.7224, 0.5966], ["O", 0.6615, 0.3653, 0.409], ["Al", 0.9555, 0.7658, 0.4816], ["O", 0.3299, 0.9515, 0.8662], ["Ga", 0.1225, 0.6552, 0.9933], ["O", 0.4369, 0.9118, 0.347], ["Al", 0.8521, 0.5998, 0.8016], ["O", 0.5006, 0.116, 0.9697], ["O", 0.2186, 0.1545, 0.0611], ["Al", 0.7094, 0.5948, 0.2415], ["Al", 0.2882, 0.9294, 0.3202], ["O", 0.2074, 0.8541, 0.4258], ["O", 0.8045, 0.5726, 0.95], ["O", 0.4013, 0.7162, 0.4488], ["Ga", 0.9555, 0.6901, 0.1989], ["O", 0.4564, 0.4874, 0.4436], ["N", 0.0807, 0.9683, 0.9885], ["O", 0.0754, 0.5007, 0.9568], ["O", 0.6974, 0.5687, 0.5374], ["O", 0.1918, 0.0541, 0.5704], ["Ga", 0.202, 0.8904, 0.9171]]}, "structure_after_r2scan": {"lattice_angstrom": [[11.728, -0.113, -0.022], [-0.113, 11.746, -0.122], [-0.022, -0.122, 11.344]], "sites_fractional": [["Al", 0.4471, 0.0362, 0.851], ["O", 0.6948, 0.3609, 0.8934], ["O", 0.3653, 0.5434, 0.2656], ["O", 0.5708, 0.7726, 0.6009], ["O", 0.9314, 0.6305, 0.5075], ["Al", 0.2806, 0.7762, 0.5244], ["O", 0.8099, 0.8586, 0.9733], ["Ga", 0.1483, 0.4358, 0.8259], ["O", 0.2831, 0.2708, 0.6035], ["Al", 0.9879, 0.1462, 0.7745], ["Al", 0.3805, 0.1937, 0.3458], ["O", 0.6198, 0.7372, 0.9518], ["O", 0.9364, 0.2435, 0.669], ["Al", 0.0754, 0.731, 0.731], ["O", 0.5467, 0.925, 0.8177], ["Al", 0.592, 0.2455, 0.9238], ["Al", 0.966, 0.8646, 0.9595], ["N", 0.8482, 0.2402, 0.3094], ["Al", 0.2566, 0.1408, 0.6712], ["Al", 0.4935, 0.8418, 0.4791], ["Al", 0.4631, 0.6132, 0.3611], ["Al", 0.525, 0.6281, 0.8901], ["N", 0.0642, 0.0715, 0.2479], ["Ga", 0.6871, 0.8575, 0.8556], ["Ga", 0.7617, 0.7154, 0.021], ["O", 0.9999, 0.0036, 0.458], ["O", 0.2382, 0.3192, 0.8804], ["Al", 0.3421, 0.5452, 0.1127], ["Ga", 0.7589, 0.3701, 0.2783], ["O", 0.426, 0.7065, 0.8047], ["Al", 0.1657, 0.1946, 0.9219], ["O", 0.7721, 0.727, 0.7513], ["O", 0.1489, 0.1301, 0.78], ["O", 0.9674, 0.0142, 0.6922], ["O", 0.3951, 0.125, 0.733], ["O", 0.2248, 0.699, 0.6458], ["O", 0.4438, 0.5459, 0.9911], ["Ga", 0.4821, 0.2566, 0.7104], ["Al", 0.8371, 0.5248, 0.4775], ["O", 0.0633, 0.2413, 0.4615], ["Ga", 0.897, 0.2307, 0.4922], ["O", 0.3173, 0.3971, 0.0764], ["O", 0.4725, 0.3278, 0.8633], ["Ga", 0.7432, 0.1113, 0.7206], ["Al", 0.286, 0.6591, 0.7816], ["N", 0.592, 0.3463, 0.6285], ["O", 0.9705, 0.8253, 0.8085], ["O", 0.841, 0.1462, 0.8465], ["O", 0.5931, 0.6464, 0.3073], ["O", 0.4097, 0.1941, 0.19], ["O", 0.2782, 0.0824, 0.3561], ["O", 0.8858, 0.3927, 0.521], ["Al", 0.2715, 0.2762, 0.1557], ["Ga", 0.9854, 0.2073, 0.2175], ["O", 0.0054, 0.5479, 0.1963], ["O", 0.7927, 0.6965, 0.1757], ["O", 0.2521, 0.9293, 0.168], ["O", 0.6103, 0.1682, 0.7832], ["O", 0.6174, 0.9324, 0.4521], ["N", 0.7611, 0.1325, 0.5463], ["Ga", 0.7676, 0.9747, 0.4766], ["O", 0.021, 0.2281, 0.9164], ["Ga", 0.6318, 0.2289, 0.5018], ["Al", 0.5322, 0.151, 0.1178], ["Ga", 0.9671, 0.9552, 0.3045], ["O", 0.0492, 0.8193, 0.5989], ["Ga", 0.5424, 0.0288, 0.3545], ["Ga", 0.1625, 0.3516, 0.5472], ["N", 0.1765, 0.7372, 0.8651], ["Al", 0.8793, 0.884, 0.7011], ["O", 0.616, 0.0651, 0.2117], ["O", 0.2944, 0.3135, 0.3157], ["O", 0.2074, 0.4747, 0.4699], ["O", 0.2876, 0.5151, 0.8202], ["N", 0.5036, 0.1626, 0.4332], ["O", 0.818, 0.4656, 0.7346], ["O", 0.9929, 0.6083, 0.7552], ["Ga", 0.0233, 0.4326, 0.0938], ["O", 0.807, 0.5169, 0.3288], ["Al", 0.1559, 0.0264, 0.1189], ["Al", 0.8832, 0.2175, 0.9772], ["Al", 0.7603, 0.441, 0.0087], ["Al", 0.3195, 0.4489, 0.3805], ["O", 0.6981, 0.466, 0.1485], ["O", 0.5985, 0.5488, 0.7898], ["O", 0.6429, 0.2423, 0.0727], ["Al", 0.6682, 0.4272, 0.7559], ["Ga", 0.4679, 0.8283, 0.7165], ["O", 0.2361, 0.6387, 0.0957], ["Al", 0.362, 0.4135, 0.9207], ["O", 0.0832, 0.4091, 0.6828], ["O", 0.3842, 0.8782, 0.5926], ["Al", 0.5907, 0.4546, 0.5091], ["O", 0.9951, 0.741, 0.0492], ["O", 0.755, 0.954, 0.7487], ["O", 0.8756, 0.132, 0.1013], ["Al", 0.9339, 0.3932, 0.6688], ["Ga", 0.1317, 0.105, 0.4117], ["O", 0.8133, 0.9884, 0.3131], ["Al", 0.0681, 0.9683, 0.5884], ["O", 0.8819, 0.3605, 0.0407], ["N", 0.8263, 0.8404, 0.5445], ["Ga", 0.7691, 0.1124, 0.2222], ["O", 0.9719, 0.7963, 0.3225], ["O", 0.0946, 0.3125, 0.1648], ["Ga", 0.716, 0.723, 0.5937], ["O", 0.6559, 0.3606, 0.403], ["Al", 0.9543, 0.7692, 0.4797], ["O", 0.3287, 0.9468, 0.8584], ["Ga", 0.1225, 0.6536, 0.9949], ["O", 0.4362, 0.9113, 0.345], ["Al", 0.8522, 0.6042, 0.7977], ["O", 0.4951, 0.1182, 0.971], ["O", 0.2193, 0.1581, 0.0614], ["Al", 0.7096, 0.5906, 0.243], ["Al", 0.2897, 0.9294, 0.3149], ["O", 0.2106, 0.8506, 0.4169], ["O", 0.8067, 0.578, 0.9488], ["O", 0.4015, 0.7166, 0.4471], ["Ga", 0.9549, 0.6884, 0.1993], ["O", 0.4576, 0.4883, 0.4517], ["N", 0.0823, 0.9671, 0.9874], ["O", 0.076, 0.4987, 0.9562], ["O", 0.6991, 0.5658, 0.5385], ["O", 0.1882, 0.0509, 0.5681], ["Ga", 0.204, 0.8884, 0.9209]]}, "run_times": ["r²SCAN and HSE06 on the channel's crystal in our DFT code (8 atoms): 8 s on 16 vCPUs (Intel Xeon).", "melt, quench and vibrations of the glass with PET-MAD, 6 runs (126 atoms): 2,597 to 2,928 s each on 4 vCPUs (AMD EPYC).", "r²SCAN relaxation of the glass in our DFT code, 6 runs (126 atoms): 178 to 878 s each on 16 vCPUs (AMD EPYC, Intel Xeon).", "levels of the glass in our DFT code, once with HSE06 and twice with dielectric-dependent PBE0, 6 runs (126 atoms): 267 to 640 s each on 16 vCPUs (AMD EPYC, Intel Xeon).", "melt and quench of the insulator on the channel with PET-MAD, 10 runs (296 atoms): 1,294 to 2,196 s each on 16 vCPUs (AMD EPYC).", "r²SCAN relaxation of the stack in our DFT code, 10 runs (392 atoms): 162 to 432 s each on 16 vCPUs (AMD EPYC, Intel Xeon)."]}